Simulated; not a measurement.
{"formula": "SrAgTeF", "space_group": "P4/nmm", "property": "elastic stiffness", "method": {"name": "r²SCAN, from the stresses under strains of about 1% with the atoms relaxed, at 0 K", "program": "dft", "known_error": "In our tests of r²SCAN on semiconductors and insulators without moments, the bulk modulus was typically 6% from the measured one (167 crystals), and the shear modulus 4%, mostly too high (57)."}, "notes": ["The constants are the independent ones, in Voigt's notation, with x along a and y in the plane of a and b.", "The first three moduli are a polycrystal's, as Hill's means of Reuss's and Voigt's bounds, and they give the sound speeds and the Debye temperature. The hydrostatic bulk modulus is a single crystal's, in the limit of zero pressure. The minimum conductivity is Cahill's estimate of what vibrations alone would carry in the same solid fully disordered, at high temperature, and isn't the crystal's.", "An elastically stable crystal can still have unstable vibrations.", "The values leave out spin–orbit coupling.", "The remaining notes are on the crystal's structure and ground state.", "r²SCAN puts Cu's and Ag's filled d levels too high, so such a compound's gap is typically 0.6 to 1.1 eV too narrow, and can close.", "With spin–orbit coupling a gap in r²SCAN is usually too narrow, so it needn't be nearer the real one than the gap without."], "structure": {"origin_choice": 2, "cell": {"a": 4.333, "c": 9.697}, "sites": [["Ag", "2a", 0.75, 0.25, 0], ["Sr", "2c", 0.25, 0.25, 0.3657], ["Te", "2c", 0.25, 0.25, 0.8013], ["F", "2b", 0.75, 0.25, 0.5]], "relaxed_in": "r²SCAN", "starting_structure": "a calculated one from the Materials Project"}, "values": {"bulk_modulus_GPa": 51.5, "shear_modulus_GPa": 23.1, "young_modulus_GPa": 60.4, "poisson_ratio": 0.3, "elastically_stable": true, "elastic_constants_GPa": {"C11": 95.2, "C12": 29.3, "C13": 39.9, "C33": 61.3, "C44": 26.2, "C66": 20.5}, "density_g_per_cm3": 6.24, "hydrostatic_bulk_modulus_GPa": 50.8, "bulk_modulus_bounds_GPa": [50.8, 52.2], "shear_modulus_bounds_GPa": [22.2, 24.1], "universal_anisotropy_index": 0.46, "bulk_over_shear_modulus": 2.23, "young_moduli_along_x_y_z_GPa": [69.1, 69.1, 35.7], "linear_compressibilities_along_x_y_z_per_TPa": [4.81, 4.81, 10.0], "longitudinal_sound_speed_km_per_s": 3.63, "transverse_sound_speed_km_per_s": 1.93, "mean_sound_speed_km_per_s": 2.15, "debye_temperature_K": 226, "minimum_lattice_thermal_conductivity_W_per_m_K": 0.52}, "ground_state": {"method": "r²SCAN", "program": "dft", "energy_above_hull_meV_per_atom": 0, "magnetic_order": "none"}, "run_times": {"this_property": ["r²SCAN relaxation in a fixed cell for the elastic constants, 2 runs (8 atoms, 100 k-points, 4 steps): 10 to 11 s each on 16 vCPUs (AMD EPYC).", "r²SCAN relaxation in a fixed cell for the elastic constants, 3 runs (8 atoms, 100 k-points, 3 steps): 14 to 18 s each on 4 vCPUs (AMD EPYC), summing to 47 s.", "Together these used 8.7 vCPU-minutes."]}}